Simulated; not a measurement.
{"formula": "RbFe(HPO3)2", "space_group": "P6_3mc", "property": "piezoelectric response", "method": {"name": "r²SCAN+U (U = 2.5 eV on Fe), from the Berry phases and stresses of strained cells, the Born charges and the vibrations at Γ, at 0 K, with those charges from Berry phases, and with the electronic permittivity in HSE06, in its magnetic order and averaged over that order's domains", "program": "dft", "known_error": "In our tests of r²SCAN on three crystals like wurtzite, d₃₃ was 2 to 20% from the measured one, and a soft crystal's coefficients, or those whose electrons' and atoms' parts largely cancel, can be much further off; none of those tests was on a magnet."}, "notes": ["Perturbation theory here doesn't take r²SCAN with spin, so the electronic permittivity, on which k² and g rest in part, is HSE06's. In our tests HSE06's electronic permittivity was 5% below the measured one in MnO, and 7 to 25% below PBEsol+U's in four oxides. The H nuclei's zero-point motion is left out, and can change the response greatly where a hydrogen bond is short or a group of atoms turns easily.", "The coefficients are the independent ones of one structural domain, in Voigt's notation, with x along a and y in the plane of a and b. e is for a held strain, and d for a free crystal. Both change sign in the inverted crystal.", "The remaining notes are on the crystal's structure and ground state.", "In our tests on oxides, the gap in r²SCAN with a U missed measured ones by 0.5 eV on average, and was about as often too wide as too narrow.", "r²SCAN+U can choose the wrong magnetic order, or give one to a crystal that really has none."], "caution": "Some of these results are doubtful; see the notes after them.", "structure": {"cell": {"a": 5.357, "c": 12.729}, "sites": [["Rb", "2b", "1/3", "2/3", 0], ["Fe", "2b", "1/3", "2/3", 0.2948], ["H", "2a", 0, 0, 0.24], ["H", "2b", "1/3", "2/3", 0.5602], ["P", "2a", 0, 0, 0.3492], ["P", "2b", "1/3", "2/3", 0.6705], ["O", "6c", 0.1569, 0.8431, 0.3875], ["O", "6c", 0.4917, 0.5083, 0.7016]], "relaxed_in": "r²SCAN+U (U = 2.5 eV on Fe)", "starting_structure": "a calculated one from the Materials Cloud three-dimensional crystals database, as copied in the data set Massive Atomic Diversity"}, "values": {"largest_longitudinal_e_C_per_m2": 0.28, "largest_longitudinal_d_pC_per_N": 7.8, "largest_shear_d_pC_per_N": 11.2, "size_of_hydrostatic_d_pC_per_N": 6.4, "largest_longitudinal_g_mV_m_per_N": 163, "largest_thickness_coupling_k2_percent": 4.2, "largest_shear_thickness_coupling_k2_percent": 2.6, "largest_clamped_film_e31f_C_per_m2": 0.14, "largest_harvesting_figure_GPa": 0.42, "e_C_per_m2": {"e15": 0.16, "e31": 0.01, "e33": 0.28}, "d_pC_per_N": {"d15": 11.2, "d31": -0.7, "d33": 7.8}, "elastic_constants_GPa": {"C11": 170, "C12": 58.9, "C13": 21.8, "C33": 40.3, "C44": 14.1}}, "ground_state": {"method": "r²SCAN+U", "program": "dft", "energy_above_hull_meV_per_atom": 26, "magnetic_order": "antiferromagnetic"}, "notes_on_the_results": {"notes": ["The longitudinal e is largest in size along c, at +0.28 C/m². Of that, +0.02 comes from the electrons with the atoms held, and +0.26 from the atoms' shifts, to which the vibration at 239 cm⁻¹ (49% P, 36% O and 14% Fe, by kinetic energy) gives +0.15.", "A plate's most nearly longitudinal thickness vibration has a coupling k² of up to 4.2%, with the plate's normal along c. Along it, the static permittivity with the cell held is 5.1, and the stiffness against stretching is 40 GPa. A shear thickness vibration's k² is up to 2.6%, with the normal along any direction 40° from c. Its motion is along (x, y, z) = (−0.32, 0.00, 0.95) if the normal lies between x and z, with an e of 0.19 C/m² in size and a stiffness at zero field of 23.8 GPa. The static permittivity along that normal is 6.5.", "In a film that its substrate holds in the plane, the transverse coefficient e₃₁,f, which is the charge on its faces for a stretch in the plane, is up to 0.14 C/m² in size, with the film's normal along c. With that normal, e₃₁,f is −0.14 C/m² for any stretch in the plane. Of the −0.14, −0.08 comes from the electrons with the atoms held, and −0.06 from the atoms' shifts, to which the vibration at 102 cm⁻¹ (71% Rb and 15% O, by kinetic energy) gives −0.19. The harvesting figure e₃₁,f²/ε is up to 0.42 GPa, with the normal along c, where the film's relative permittivity is 5.4.", "In size, the largest longitudinal d is 7.8 pC/N, along c. The largest voltage coefficient g of a plate with electrodes on its faces, which is d over the free crystal's permittivity, both along its normal, is 163 mV m/N, along c. The largest shear coefficient of any cut is 11.2 pC/N in size, with the field along any direction normal to c, and the shear in a plane that contains the field. The hydrostatic coefficient, which is the polarisation that an equal pressure on all sides gives, is 6.4 pC/N in size. For a field along the polar axis, in whichever sense gives the larger result, the least of the three principal strain coefficients is −0.7 pC/N. That is no further from zero than its error of 0.8 pC/N, so its sign isn't settled.", "For comparison, the crystal was relaxed again and calculated wholly in PBEsol, with a U of 3.5 eV on Fe. Its volume there is 0.5% smaller. Its gap on the k-mesh is then 2.01 eV. That gives a largest longitudinal e of 0.30 C/m² and d of 9.2 pC/N. That relaxation, and any run in PBEsol with phonons or Berry phases, count in this record's times, but not in its values."]}, "run_times": {"this_property": ["r²SCAN+U finite-difference Γ-point phonons with their ground state (48 atoms, 45 k-points, spin-polarised): 45 min on 16 vCPUs (Intel Xeon).", "r²SCAN+U single point with Berry-phase polarisation, 52 runs (48 atoms, spin-polarised): from 23 s (30 k-points) to 3.6 min (72 k-points) on 16 vCPUs, summing to 1.7 h.", "HSE06 single point (48 atoms, 8 k-points, spin-polarised): 2.5 min on 16 vCPUs (Intel Xeon).", "HSE06 DFPT permittivity and Born charges with their ground state (48 atoms, 8 k-points, further k-points of its own for the field's response, spin-polarised): 17 min on 32 vCPUs (Intel Xeon).", "PBEsol+U single point (48 atoms, 16 k-points, spin-polarised): 57 s on 4 vCPUs (Intel Xeon).", "PBEsol+U single point (48 atoms, 60 k-points, spin-polarised): 45 s on 16 vCPUs (Intel Xeon).", "PBEsol+U relaxation (48 atoms, 16 k-points, spin-polarised, 6 steps): 41 s on 16 vCPUs (Intel Xeon).", "PBEsol+U single point with band energies, 2 runs (48 atoms, 60 k-points, spin-polarised): 59 s (bands at 4 k-points) and 93 s (bands at 42 k-points) on 16 vCPUs (Intel Xeon).", "PBEsol+U DFPT Γ-point phonons, permittivity and Born charges with their ground state (48 atoms, 45 k-points, further k-points of its own for the field's response, spin-polarised): 34 min on 16 vCPUs (Intel Xeon).", "PBEsol+U single point with Berry-phase polarisation, 7 runs (48 atoms, 30 k-points, spin-polarised): 24 to 59 s each on 16 vCPUs (Intel Xeon), summing to 4.0 min.", "Together these used 60 vCPU-hours."]}}